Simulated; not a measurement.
{"material": "amorphous SiO₂/largely crystalline HfO₂ with an oxide layer of 75% Be and 25% Ce", "family": "dipole layers between amorphous silica and largely crystalline hafnia", "design": {"dopant": "Be", "codopant": "Ce", "share": 25}, "added_cations_1e14_per_cm2": {"Be": 5.44, "Ce": 1.81}, "method": "Learned potentials made this structure. NEP89 quenched the two films, and PET-MAD relaxed them, and then, with every mass set to 25 u, melted the middle of the stack at 5000 K, held it at 3200 K for 4.5 ps, cooled it to 1400 K in 9 ps and then to 100 K, and relaxed it. r²SCAN at 500 eV (PAW, Γ point, dipole correction) then relaxed it for up to 12 steps, towards 0.12 eV/Å. Atoms tagged 0 stayed where the potentials put them, and those tagged 2 moved as one body. The undoped stacks' and crystalline oxides' values were calculated beforehand in the DFT code, with the same PAW files. A threshold shift is the vacuum step of a blank, which is the same stack with a layer of HfO₂, less this stack's.", "check_against_measurements": "This method missed its check: for six elements, differences between mean shifts were 0.32 V off, where 0.25 was allowed and predicting no change gives 0.44. That supports a large change's direction, and not its size. The other quantities are unchecked. No measured shift was compared for Be. No measured shift was compared for Ce.", "limits": "There is no silicon channel, gate metal or fixed charge, and the layer was put at the interface by hand. The potentials have no explicit long-range electrostatics. PET-MAD's energies favour large dipoles more than r²SCAN's do, so it probably exaggerates differences between layers. The slab's free faces can set its gap. The melt's height is fixed by an assumed volume for each oxide, which the added thickness mostly repeats.", "note": "This is one small glass. Its step scatters from glass to glass by 0.6 to 1.2 V, depending on the layer, so only the mean of many is a prediction. A state's shares are as the DFT code divides it among the atoms, and another division would give other shares.", "zero_of_the_shifts": "The blank only adds HfO₂ to HfO₂, which should shift nothing, yet its vacuum step lies 0.26 ± 0.05 V from that of the stack with no layer, for an unknown cause. So the zero of these shifts is unsure by about that much, and those from the blank were mostly more negative than the measured ones. This layer's mean shift is negative from the blank and positive from the stack with no layer, so the calculation doesn't show which way it moves a threshold.", "threshold_shift_of_all_cells_V": {"mean": -0.1, "standard_error": 0.067, "cells": 124, "mean_from_the_stack_with_no_layer": 0.153}, "r2SCAN": {"vacuum_step_hafnia_less_silica_eV": -0.762, "slab_gap_eV": 0.739, "highest_filled_state_shares": {"O": 0.96, "Si": 0.0, "Hf": 0.04, "Be": 0.0, "Ce": 0.0}, "lowest_empty_state_shares": {"O": 0.03, "Si": 0.0, "Hf": 0.0, "Be": 0.0, "Ce": 0.96}, "threshold_shift_V": -1.063, "largest_force_left_eV_per_angstrom": 0.103, "dopants": {"Be": {"effective_coordination_number": 3.02, "oxygen_bond_angstrom": 1.579, "share_of_its_oxygens_on_Si": 0.24, "share_of_its_oxygens_on_Hf": 0.82}, "Ce": {"effective_coordination_number": 4.22, "oxygen_bond_angstrom": 2.205, "share_of_its_oxygens_on_Si": 0.1, "share_of_its_oxygens_on_Hf": 0.9}}, "Si_O_Si_bridges": 43, "oxygens_on_one_Si": 10, "O_O_bonds": 0}, "structure_from_the_learned_potentials": {"cell_angstrom": [10.5, 10.5, 28.0], "elements": "O Si O O O O O O Si Si O O O Si O O O Si O O Si O O O Si Si O Si Si Si Si O O O O O O Si Si O Si O Si O O O O O Si Si O O O Si O O O Si O O Si O Si O O Si Si O O O O O Hf O O O Hf O O O O O O O O O Hf O Hf O O O O O O O Hf O O O O O Hf O Hf O O O Hf O Hf Hf Hf O O O Hf O Hf Hf O O O Hf Hf O Hf O Hf O O Hf O O O Hf O Hf Hf Hf O Hf O O O Be Be Ce O O Be O O O Be O O Be Be O O Ce", "tags": "110000110001111101010001101100011000100010010101110001001001010101101000212111222211222212122122111221111212222212121111211221222122111112122111111111111111111111", "positions_angstrom": [[5.359, 9.648, 16.402], [0.688, 1.311, 9.23], [7.84, 9.416, 5.66], [8.157, 5.403, 7.45], [1.144, 0.239, 5.907], [3.814, 4.537, 5.648], [7.366, 8.762, 10.093], [6.926, 0.898, 9.624], [5.002, 1.686, 6.183], [2.759, 5.348, 6.61], [5.724, 2.92, 5.437], [3.359, 1.249, 11.776], [5.042, 9.895, 10.465], [4.549, 9.372, 11.949], [8.386, 4.316, 12.053], [5.122, 7.866, 11.978], [7.448, 3.324, 8.958], [9.323, 5.337, 11.281], [1.737, 1.59, 8.029], [4.891, 10.115, 13.35], [8.158, 5.497, 5.822], [0.932, 2.723, 5.709], [3.029, 6.828, 6.029], [9.298, 5.115, 9.699], [8.628, 9.262, 14.027], [9.995, 9.21, 8.713], [9.928, 8.618, 10.202], [1.161, 3.481, 11.336], [6.322, 9.556, 6.226], [4.019, 7.942, 6.644], [8.679, 4.283, 8.5], [5.251, 5.824, 10.03], [8.818, 0.319, 14.511], [1.177, 5.092, 6.509], [6.14, 9.698, 7.844], [0.122, 8.522, 5.664], [0.536, 5.092, 11.535], [4.744, 5.787, 8.506], [5.435, 4.437, 5.891], [9.903, 0.354, 8.762], [4.709, 6.355, 11.508], [5.652, 0.36, 5.566], [0.051, 3.935, 6.287], [3.13, 6.226, 11.514], [9.838, 3.474, 7.682], [5.001, 2.73, 10.079], [8.956, 8.503, 7.7], [1.437, 0.347, 10.281], [2.088, 0.251, 11.726], [6.21, 2.258, 9.092], [4.578, 7.365, 8.081], [5.369, 8.294, 5.813], [9.338, 4.465, 5.333], [8.596, 8.35, 11.083], [8.583, 6.984, 5.422], [2.973, 9.179, 6.554], [0.51, 2.755, 10.009], [1.333, 9.26, 6.511], [5.412, 1.902, 7.728], [0.612, 3.46, 15.19], [9.041, 8.372, 6.078], [2.784, 3.602, 11.28], [1.845, 1.586, 6.41], [1.011, 0.03, 12.908], [5.596, 4.886, 7.454], [4.125, 2.643, 11.458], [6.349, 9.882, 9.473], [3.397, 1.702, 6.0], [2.883, 9.302, 11.928], [3.217, 5.222, 8.193], [0.969, 8.95, 8.068], [6.674, 5.241, 5.193], [6.499, 7.595, 22.381], [8.356, 1.549, 16.925], [10.455, 5.856, 22.754], [6.392, 3.716, 17.847], [1.019, 6.982, 14.736], [9.87, 8.459, 14.648], [2.397, 9.353, 22.802], [5.202, 9.344, 22.751], [2.716, 4.097, 20.978], [10.496, 4.108, 20.791], [0.604, 2.634, 12.559], [0.941, 5.243, 17.854], [2.398, 5.847, 22.796], [7.972, 0.598, 20.99], [6.498, 0.596, 22.378], [7.644, 9.349, 22.807], [10.289, 3.834, 18.648], [0.003, 0.6, 20.794], [6.224, 1.549, 15.47], [10.448, 2.36, 22.745], [2.722, 0.598, 20.986], [0.901, 7.548, 16.794], [5.253, 7.59, 20.793], [7.974, 7.602, 20.997], [2.649, 6.144, 17.332], [1.234, 9.904, 18.074], [8.673, 3.19, 14.504], [5.245, 4.094, 20.785], [2.392, 2.352, 22.796], [0.801, 0.995, 15.651], [10.25, 1.84, 14.171], [9.014, 9.263, 17.06], [2.213, 2.7, 16.131], [0.004, 7.614, 20.802], [1.871, 8.919, 14.821], [7.968, 4.104, 20.984], [3.836, 5.847, 21.268], [7.639, 2.349, 22.796], [9.086, 5.852, 21.281], [1.248, 4.101, 22.374], [7.38, 10.346, 16.447], [5.251, 0.591, 20.79], [3.288, 0.985, 16.825], [5.201, 5.84, 22.746], [2.44, 0.78, 18.628], [9.105, 4.178, 16.919], [0.436, 9.596, 16.297], [6.722, 4.073, 13.177], [5.197, 2.348, 22.743], [9.897, 5.845, 15.202], [7.047, 6.903, 16.832], [1.254, 7.602, 22.384], [1.249, 0.601, 22.379], [3.985, 2.203, 19.209], [3.838, 9.348, 21.273], [7.644, 5.845, 22.805], [9.082, 2.353, 21.271], [4.093, 7.626, 17.091], [10.454, 9.36, 22.765], [3.832, 2.348, 21.267], [2.648, 6.043, 15.327], [3.802, 5.741, 19.077], [7.244, 8.86, 14.794], [4.508, 0.681, 15.05], [4.172, 9.86, 18.907], [6.494, 4.097, 22.373], [7.37, 3.217, 16.223], [9.09, 9.353, 21.285], [2.722, 7.6, 20.989], [4.674, 3.989, 18.654], [8.97, 2.363, 19.213], [6.466, 4.673, 15.035], [5.266, 2.858, 12.59], [1.613, 9.027, 13.267], [5.458, 0.293, 19.238], [5.697, 7.214, 15.523], [1.304, 2.439, 18.154], [8.774, 6.821, 11.593], [4.449, 9.046, 17.563], [3.348, 2.196, 14.607], [1.154, 7.48, 12.777], [6.77, 0.444, 18.433], [8.001, 1.467, 18.448], [9.17, 5.672, 19.12], [8.487, 9.236, 12.416], [1.708, 6.416, 11.852], [9.783, 4.29, 15.4], [3.413, 4.137, 17.048], [5.626, 5.56, 12.579], [9.332, 6.644, 17.296]]}, "structure_after_r2SCAN": {"cell_angstrom": [10.5, 10.5, 28.0], "elements": "O Si O O O O O O Si Si O O O Si O O O Si O O Si O O O Si Si O Si Si Si Si O O O O O O Si Si O Si O Si O O O O O Si Si O O O Si O O O Si O O Si O Si O O Si Si O O O O O Hf O O O Hf O O O O O O O O O Hf O Hf O O O O O O O Hf O O O O O Hf O Hf O O O Hf O Hf Hf Hf O O O Hf O Hf Hf O O O Hf Hf O Hf O Hf O O Hf O O O Hf O Hf Hf Hf O Hf O O O Be Be Ce O O Be O O O Be O O Be Be O O Ce", "tags": "110000110001111101010001101100011000100010010101110001001001010101101000212111222211222212122122111221111212222212121111211221222122111112122111111111111111111111", "positions_angstrom": [[5.448, 9.15, 16.329], [0.71, 1.26, 9.236], [7.84, 9.416, 5.66], [8.157, 5.403, 7.45], [1.144, 0.239, 5.907], [3.814, 4.537, 5.648], [7.416, 8.703, 10.051], [6.948, 0.865, 9.621], [5.002, 1.686, 6.183], [2.759, 5.348, 6.61], [5.724, 2.92, 5.437], [3.417, 1.047, 11.764], [5.087, 9.787, 10.432], [4.595, 9.183, 11.877], [8.453, 4.194, 12.038], [5.207, 7.696, 11.889], [7.448, 3.324, 8.958], [9.385, 5.228, 11.281], [1.737, 1.59, 8.029], [4.938, 9.852, 13.303], [8.158, 5.497, 5.822], [0.932, 2.723, 5.709], [3.029, 6.828, 6.029], [9.352, 5.077, 9.692], [8.701, 8.908, 13.98], [9.995, 9.21, 8.713], [9.963, 8.562, 10.178], [1.155, 3.291, 11.374], [6.322, 9.556, 6.226], [4.019, 7.942, 6.644], [8.679, 4.283, 8.5], [5.32, 5.731, 10.001], [8.858, -0.069, 14.567], [1.177, 5.092, 6.509], [6.14, 9.698, 7.844], [0.122, 8.522, 5.664], [0.578, 4.912, 11.568], [4.744, 5.787, 8.506], [5.435, 4.437, 5.891], [9.903, 0.354, 8.762], [4.819, 6.17, 11.512], [5.652, 0.36, 5.566], [0.051, 3.935, 6.287], [3.251, 5.967, 11.558], [9.838, 3.474, 7.682], [5.01, 2.646, 10.097], [8.956, 8.503, 7.7], [1.457, 0.272, 10.271], [2.142, 0.052, 11.693], [6.224, 2.229, 9.092], [4.578, 7.365, 8.081], [5.369, 8.294, 5.813], [9.338, 4.465, 5.333], [8.633, 8.242, 11.037], [8.583, 6.984, 5.422], [2.973, 9.179, 6.554], [0.486, 2.681, 10.01], [1.333, 9.26, 6.511], [5.412, 1.902, 7.728], [0.658, 3.015, 15.164], [9.041, 8.372, 6.078], [2.774, 3.399, 11.327], [1.845, 1.586, 6.41], [1.08, -0.234, 12.89], [5.596, 4.886, 7.454], [4.136, 2.472, 11.471], [6.394, 9.839, 9.46], [3.397, 1.702, 6.0], [2.934, 9.097, 11.816], [3.217, 5.222, 8.193], [0.969, 8.95, 8.068], [6.674, 5.241, 5.193], [6.619, 7.042, 22.32], [8.414, 1.123, 16.878], [10.575, 5.303, 22.693], [6.46, 3.294, 17.764], [1.11, 6.597, 14.663], [9.968, 8.098, 14.53], [2.517, 8.799, 22.741], [5.322, 8.791, 22.69], [2.836, 3.544, 20.917], [10.616, 3.555, 20.73], [0.595, 2.369, 12.536], [1.021, 4.76, 17.769], [2.518, 5.293, 22.734], [8.092, 0.045, 20.929], [6.618, 0.042, 22.317], [7.764, 8.796, 22.746], [10.368, 3.333, 18.597], [0.123, 0.046, 20.733], [6.269, 1.13, 15.465], [10.568, 1.806, 22.684], [2.842, 0.044, 20.925], [0.963, 7.106, 16.697], [5.373, 7.036, 20.732], [8.094, 7.049, 20.936], [2.74, 5.614, 17.255], [1.325, 9.414, 18.021], [8.698, 2.814, 14.415], [5.365, 3.541, 20.724], [2.512, 1.798, 22.735], [0.845, 0.575, 15.608], [10.303, 1.443, 14.125], [9.096, 8.817, 16.99], [2.256, 2.229, 16.106], [0.124, 7.06, 20.741], [1.967, 8.562, 14.779], [8.088, 3.55, 20.924], [3.956, 5.293, 21.207], [7.759, 1.795, 22.735], [9.206, 5.299, 21.22], [1.368, 3.548, 22.313], [7.468, 9.898, 16.393], [5.371, 0.038, 20.729], [3.333, 0.501, 16.783], [5.321, 5.287, 22.685], [2.527, 0.28, 18.606], [9.185, 3.738, 16.848], [0.515, 9.18, 16.255], [6.805, 3.84, 13.146], [5.317, 1.794, 22.682], [9.999, 5.431, 15.123], [7.208, 6.529, 16.78], [1.374, 7.049, 22.323], [1.369, 0.048, 22.318], [4.095, 1.673, 19.135], [3.958, 8.794, 21.212], [7.764, 5.292, 22.744], [9.202, 1.799, 21.21], [4.247, 7.086, 16.997], [10.574, 8.807, 22.704], [3.952, 1.795, 21.206], [2.698, 5.589, 15.237], [3.872, 5.224, 19.009], [7.33, 8.409, 14.707], [4.555, 0.265, 15.062], [4.284, 9.328, 18.821], [6.614, 3.543, 22.312], [7.444, 2.773, 16.158], [9.21, 8.799, 21.224], [2.842, 7.047, 20.928], [4.757, 3.478, 18.614], [9.079, 1.85, 19.148], [6.556, 4.365, 15.022], [5.282, 2.708, 12.594], [1.656, 8.736, 13.243], [5.56, -0.244, 19.182], [5.832, 6.744, 15.448], [1.402, 1.952, 18.131], [8.827, 6.718, 11.566], [4.571, 8.524, 17.49], [3.397, 1.763, 14.582], [1.247, 7.233, 12.72], [6.868, -0.051, 18.379], [8.085, 0.984, 18.393], [9.282, 5.146, 19.063], [8.534, 9.1, 12.383], [1.817, 6.175, 11.82], [9.851, 3.88, 15.341], [3.503, 3.657, 16.983], [5.755, 5.409, 12.608], [9.441, 6.169, 17.25]]}, "run_times": ["melt and quench of 2 cells with the learned potential PET-MAD, 64 runs (162 atoms): 1,854 to 4,591 s each on 4 vCPUs (AMD EPYC, Intel Xeon).", "r²SCAN relaxation, 128 runs (162 atoms): 320 to 6,192 s each on 16 vCPUs (AMD EPYC, Intel Xeon).", "HSE06 single point, 4 runs (162 atoms): 455 to 1,738 s each on 16 vCPUs (AMD EPYC, Intel Xeon)."]}